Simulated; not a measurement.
{"formula": "SrMnTaO5", "space_group": "C2/c", "property": "magnetic ground state among collinear orders", "method": {"name": "r²SCAN+U (U = 1.7 eV on Mn)", "program": "dft", "known_error": "On oxides and halides with a U in our tests, it told rightly whether a magnet has a net moment or is an antiferromagnet in 158 of 184, missed measured ordered moments by 0.3 μB on average, and gave an order to 10 of 11 that really have none. Its competing phases and elements may have used any of our builds. Put on one zero, their energies agreed within 0.13 meV per atom in nine of ten, but about one magnetic run in fifty ended in another state."}, "notes": ["The moments are spins alone, and a site's is that within a sphere whose radius is about 0.4 of its atom's shortest bond.", "The values with spin–orbit coupling rest on a further run, with no atom moved and the spins started along c. All the others leave it out.", "In our tests on oxides, the gap in r²SCAN with a U missed measured ones by 0.5 eV on average, and was about as often too wide as too narrow."], "caution": "Some of these results are doubtful; see the notes after them.", "values": {"magnetic_order": "antiferromagnetic", "kind_of_order_is_decided_in_this_method": true, "net_moment_μB_per_formula_unit": 0.0, "site_moments_μB": {"Mn": [3.2, -3.2]}, "with_spin_orbit": {"sizes_of_spin_moments_μB": {"Mn": 3.2}}, "without_it_on_the_same_k_points": {"sizes_of_spin_moments_μB": {"Mn": 3.2}}, "list_of_orders": [{"order": "the ground state's order (spins opposed in all of the Mn–Mn pairs at 4.27 Å and all at 4.99 Å)", "energy_meV_per_magnetic_atom": -3.7}, {"order": "spins opposed in half of the Mn–Mn pairs at 4.27 Å and half at 4.99 Å", "energy_meV_per_magnetic_atom": -1.8}, {"order": "spins opposed in half of the Mn–Mn pairs at 4.27 Å and none at 4.99 Å", "energy_meV_per_magnetic_atom": -0.2}, {"order": "parallel spins", "energy_meV_per_magnetic_atom": 0}]}, "structure": {"cell": {"a": 6.428, "b": 9.524, "c": 7.488, "beta": 110.08}, "sites": [["Sr", "4e", 0, 0.3253, 0.25], ["Mn", "4e", 0, 0.6728, 0.25], ["Ta", "4a", 0, 0, 0], ["O", "4e", 0, 0.0629, 0.25], ["O", "8f", 0.0693, 0.1986, 0.5877], ["O", "8f", 0.1791, 0.4575, 0.9243]], "relaxed_in": "r²SCAN+U (U = 1.7 eV on Mn)", "starting_structure": "a calculated one from the Alexandria database"}, "ground_state": {"method": "r²SCAN+U", "program": "dft", "energy_above_hull_meV_per_atom": 100}, "notes_on_the_results": {"notes": ["By their coarse meshes of k-points, the list's energies can be several meV off.", "Spins are opposed in all of the Mn–Mn pairs at 4.27 Å and in all at 4.99 Å. The spins form alternating (001) layers, 3.5 Å apart.", "This is the lowest state found from ten collinear starts. The list's distances and energies, per Mn, are from rougher runs with fewer k-points, on the structure relaxed from parallel spins. With the full k-points, and relaxed only where that promised a gain, this state lies 3.7 meV per Mn below parallel spins. Relaxing this order promised next to no gain, so its structure is the one to which the parallel start relaxed. The list leaves out further states, from +0.2 up.", "The electrons with a U may settle in several states, and this is the lowest that a search found in this cell."]}}